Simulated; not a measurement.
{"pair": "Ar–Lu", "atomic_numbers": [18, 71], "series": ["Short-range repulsion between Ar and another atom", "Short-range repulsion between Lu and another atom"], "about": "The energy of two neutral atoms as they're pushed together, over that of the separate atoms in the same method. It sets how an ion scatters and slows in plasma etching, sputtering and implantation. Each value is that of the lowest electronic state found with the nuclei at rest. A real collision can be too fast to stay in that state, and can eject electrons, and in a solid the neighbours change the last few eV.", "method": "All-electron calculations in PySCF, spin-unrestricted, with scalar relativity (spin-free X2C), Gaussian nuclei, density fitting and no spin–orbit coupling. The basis is Dyall's uncontracted all-electron triple-zeta one, to which we added even-tempered diffuse functions, and d and f functions in its gaps. It has no counterpoise correction. Of the functionals, r²SCAN is the main one, and only ωB97M-V has a term for dispersion.", "search": "At each distance r²SCAN searched the spins and the numbers of filled σ, π, δ and φ orbitals, in the like double-zeta basis, with real orbitals and the symmetry C2v. It moved one electron at a time, tried the neighbouring distances' configurations and orbitals, and tried opposite spins on the two atoms. The other methods ranked up to twelve of its configurations within 2 eV of its lowest, in that basis. Its own lowest few and each of theirs were then run in the triple-zeta basis, where each method gives its lowest. They all start from r²SCAN's orbitals, so they can miss a state that it puts higher or lacks, as where Hartree–Fock would part the two spins further, or slide into another of the same symmetry. No solution's stability was tested, so one may be a saddle point, and too high. For each free atom, up to eight within 2 eV were run in every method. A d-block atom was also run from every high-spin filling of its s and d orbitals, and of their hybrids. Under about 100 eV, Hartree–Fock then made a like search of its own for the pair, and gives the lower of its two results. MP2 and CCSD(T) weren't run on that search's states.", "correlated_methods": "CCSD(T) is unrestricted MP2 in the triple-zeta basis, plus the difference between CCSD(T) and MP2 in the double-zeta one, without its highest empty orbitals. For the pair it's the lowest over the configurations that are lowest in r²SCAN, ωB97M-V or MP2. A run with an amplitude over 0.6 has broken down, and isn't counted, for the pair or for an atom. CCSD(T) also needs the same Hartree–Fock determinant in both bases. So under 100 eV it isn't given where a jump in the difference between their MP2 correlation energies suggests otherwise, as at about 0.2% of points. MP2 and CCSD(T) correlate the outer 33 of the 89 electrons, and are given only at distances where a gap still lies between those and the rest. In MP2 tests of four heavy pairs that freeze shallow shells, that raised the repulsion by up to 4% at 20 to 110 eV, and by up to 16% at a few eV.", "formulas": "ZBL, Kr–C and Molière aren't calculations of this pair. They're the general screened Coulomb formulas that simulators of sputtering and implantation use, with the last two on Firsov's screening length, as in SDTrimSP's manual (Mutzke et al., report IPP 2019-02).", "numerical_checks": "A sample of 89 pairs was searched again, about twice as widely. Atoms with open d shells are the hardest to search, and there is one such atom in 39 of those pairs, and two in 14. Of the sample's 1845 distances, the second search was over 0.05 eV lower at 5 (at worst by 0.08 eV, for Mg–La at 2.2 Å, or 4% of its energy of 2.11 eV), and the first at 4 (at worst by 0.12 eV, for Br–Zr at 2 Å, or 7.1% of its energy of -1.67 eV). At 24 test geometries of 12 pairs, a much finer grid, exact integrals on the same density, and dropping fewer nearly dependent functions each moved r²SCAN's repulsion by at most 0.004 eV, and at most 0.7%.", "lab_check": "This sort of pair hasn't been checked against measurements, which we have only for pairs of noble gases. Pairs of noble gases missed our check against 26 curves of 14 pairs, which were fitted to the scattering of fast beams between 1954 and 1974, and mostly come from one review (Leonas, Sov. Phys. Usp. 15, 266 (1973)). At the middles of those curves, from 0.4 to 78 eV, r²SCAN's closest approach is off by a mean 5.4% (the mark was 5%, the signed mean is +3.7% and the worst 13%), CCSD(T)'s by 5.4% and the ZBL formula's by 9.7%. In its changes between pairs, of a mean 0.61 Å, r²SCAN is off by 21% (the mark was a third), with the right sign in 219 of the 222 over 0.1 Å.", "doubts": ["Some of these results are doubtful; see the notes after them."], "free_atoms_in_r²SCAN": {"Ar": {"spin": 0, "highest_filled_level_eV": -10.71}, "Lu": {"spin": 1, "highest_filled_level_eV": -2.62}}, "energies_eV": [{"distance_Å": 0.3, "r²SCAN": 7448.3, "LDA": 7433.7, "PBE0": 7445.7, "ωB97M-V": 7450.1, "Hartree–Fock": 7451.2, "ZBL": 8124.8, "Kr–C": 7647.3, "Molière": 8076.9}, {"distance_Å": 0.35, "r²SCAN": 4967.8, "LDA": 4955.3, "PBE0": 4965.6, "ωB97M-V": 4969.7, "Hartree–Fock": 4969.5, "ZBL": 5463.7, "Kr–C": 5132.7, "Molière": 5665.6}, {"distance_Å": 0.4, "r²SCAN": 3434.5, "LDA": 3423.8, "PBE0": 3432.8, "ωB97M-V": 3436.6, "Hartree–Fock": 3436.6, "ZBL": 3801.6, "Kr–C": 3556.3, "Molière": 4099.5}, {"distance_Å": 0.45, "r²SCAN": 2414.7, "LDA": 2405.7, "PBE0": 2413.2, "ωB97M-V": 2416.6, "Hartree–Fock": 2416.0, "MP2": 2415.8, "CCSD(T)": 2416.3, "ZBL": 2718.4, "Kr–C": 2528.1, "Molière": 3032.7}, {"distance_Å": 0.5, "r²SCAN": 1723.3, "LDA": 1715.8, "PBE0": 1722.3, "ωB97M-V": 1725.1, "Hartree–Fock": 1724.1, "MP2": 1722.7, "CCSD(T)": 1723.6, "ZBL": 1987.6, "Kr–C": 1835.8, "Molière": 2280.4}, {"distance_Å": 0.6, "r²SCAN": 937.6, "LDA": 931.9, "PBE0": 937.3, "ωB97M-V": 939.4, "Hartree–Fock": 939.8, "MP2": 936.0, "CCSD(T)": 937.7, "ZBL": 1119.4, "Kr–C": 1018.9, "Molière": 1334.5}, {"distance_Å": 0.7, "r²SCAN": 553.1, "LDA": 548.4, "PBE0": 553.4, "ωB97M-V": 555.1, "Hartree–Fock": 557.4, "MP2": 551.6, "CCSD(T)": 553.9, "ZBL": 664.4, "Kr–C": 596.1, "Molière": 806.1}, {"distance_Å": 0.8, "r²SCAN": 340.3, "LDA": 336.2, "PBE0": 340.9, "ωB97M-V": 342.4, "Hartree–Fock": 346.4, "MP2": 338.7, "CCSD(T)": 341.6, "ZBL": 410.0, "Kr–C": 362.5, "Molière": 497.7}, {"distance_Å": 0.9, "r²SCAN": 213.7, "LDA": 210.0, "PBE0": 214.4, "ωB97M-V": 215.6, "Hartree–Fock": 220.5, "MP2": 211.6, "CCSD(T)": 214.9, "ZBL": 260.8, "Kr–C": 227.0, "Molière": 312.3}, {"distance_Å": 1.0, "r²SCAN": 137.8, "LDA": 134.9, "PBE0": 138.8, "ωB97M-V": 139.9, "Hartree–Fock": 144.5, "MP2": 136.0, "CCSD(T)": 139.1, "ZBL": 170.1, "Kr–C": 145.2, "Molière": 198.5}, {"distance_Å": 1.1, "r²SCAN": 91.74, "LDA": 89.25, "PBE0": 92.71, "ωB97M-V": 93.72, "Hartree–Fock": 97.88, "MP2": 90.66, "CCSD(T)": 93.15, "ZBL": 113.3, "Kr–C": 94.39, "Molière": 127.4}, {"distance_Å": 1.2, "r²SCAN": 62.13, "LDA": 59.91, "PBE0": 63.07, "ωB97M-V": 63.87, "Hartree–Fock": 68.54, "MP2": 61.02, "CCSD(T)": 63.5, "ZBL": 77.0, "Kr–C": 62.14, "Molière": 82.45}, {"distance_Å": 1.3, "r²SCAN": 42.58, "LDA": 40.66, "PBE0": 43.39, "ωB97M-V": 44.1, "Hartree–Fock": 48.14, "MP2": 41.88, "CCSD(T)": 43.89, "ZBL": 53.22, "Kr–C": 41.32, "Molière": 53.74}, {"distance_Å": 1.4, "r²SCAN": 29.53, "LDA": 27.86, "PBE0": 30.2, "ωB97M-V": 30.83, "Hartree–Fock": 34.25, "MP2": 29.18, "CCSD(T)": 30.73, "ZBL": 37.37, "Kr–C": 27.69, "Molière": 35.24}, {"distance_Å": 1.5, "r²SCAN": 20.57, "LDA": 19.12, "PBE0": 21.12, "ωB97M-V": 21.65, "Hartree–Fock": 24.34, "MP2": 20.44, "CCSD(T)": 21.59, "ZBL": 26.63, "Kr–C": 18.67, "Molière": 23.22}, {"distance_Å": 1.6, "r²SCAN": 14.34, "LDA": 13.09, "PBE0": 14.78, "ωB97M-V": 15.22, "Hartree–Fock": 17.29, "MP2": 14.33, "CCSD(T)": 15.15, "ZBL": 19.23, "Kr–C": 12.66, "Molière": 15.37}, {"distance_Å": 1.8, "r²SCAN": 6.941, "LDA": 6.055, "PBE0": 7.232, "ωB97M-V": 7.503, "Hartree–Fock": 8.676, "MP2": 7.064, "CCSD(T)": 7.395, "ZBL": 10.38, "Kr–C": 5.894, "Molière": 6.813}, {"distance_Å": 2.0, "r²SCAN": 3.386, "LDA": 2.776, "PBE0": 3.599, "ωB97M-V": 3.75, "Hartree–Fock": 4.447, "MP2": 3.526, "CCSD(T)": 3.627, "ZBL": 5.833, "Kr–C": 2.781, "Molière": 3.057}, {"distance_Å": 2.2, "r²SCAN": 1.717, "LDA": 1.24, "PBE0": 1.859, "ωB97M-V": 1.942, "Hartree–Fock": 2.413, "MP2": 1.875, "CCSD(T)": 1.851, "ZBL": 3.381, "Kr–C": 1.326, "Molière": 1.386}, {"distance_Å": 2.4, "r²SCAN": 0.939, "LDA": 0.54, "PBE0": 1.003, "ωB97M-V": 1.033, "Hartree–Fock": 1.439, "MP2": 1.102, "CCSD(T)": 1.022, "ZBL": 2.007, "Kr–C": 0.638, "Molière": 0.633}, {"distance_Å": 2.6, "r²SCAN": 0.522, "LDA": 0.219, "PBE0": 0.573, "ωB97M-V": 0.577, "Hartree–Fock": 0.937, "MP2": 0.648, "CCSD(T)": 0.615, "ZBL": 1.214, "Kr–C": 0.309, "Molière": 0.291}, {"distance_Å": 2.8, "r²SCAN": 0.303, "LDA": 0.066, "PBE0": 0.342, "ωB97M-V": 0.336, "Hartree–Fock": 0.635, "MP2": 0.343, "CCSD(T)": 0.36, "ZBL": 0.744, "Kr–C": 0.15, "Molière": 0.135}, {"distance_Å": 3.0, "r²SCAN": 0.18, "LDA": -0.009, "PBE0": 0.208, "ωB97M-V": 0.198, "Hartree–Fock": 0.417, "MP2": 0.322, "CCSD(T)": 0.254, "ZBL": 0.461, "Kr–C": 0.074, "Molière": 0.063}, {"distance_Å": 3.25, "r²SCAN": 0.092, "LDA": -0.052, "PBE0": 0.109, "ωB97M-V": 0.096, "Hartree–Fock": 0.252, "MP2": 0.155, "CCSD(T)": 0.142, "ZBL": 0.257, "Kr–C": 0.03, "Molière": 0.024}, {"distance_Å": 3.5, "r²SCAN": 0.043, "LDA": -0.066, "PBE0": 0.053, "ωB97M-V": 0.038, "Hartree–Fock": 0.148, "MP2": 0.074, "CCSD(T)": 0.079, "ZBL": 0.144, "Kr–C": 0.013, "Molière": 0.009}], "closest_approach": {"about": "The turning point of a head-on collision with that energy in the centre-of-mass frame, by interpolating each method's energies.", "values": [{"energy_eV": 1, "distance_Å": {"r²SCAN": 2.379, "LDA": 2.253, "PBE0": 2.401, "ωB97M-V": 2.411, "Hartree–Fock": 2.568, "MP2": 2.437, "CCSD(T)": 2.408, "ZBL": 2.679, "Kr–C": 2.277, "Molière": 2.283}, "formulas'_errors_in_%_of_r²SCAN's_distance": {"ZBL": 12.6, "Kr–C": -4.3, "Molière": -4.0}, "of_the_methods_but_Hartree–Fock": {"spread_in_%_of_r²SCAN's_distance": 7.8, "against_ZBL": "all stop the atoms closer together"}}, {"energy_eV": 3, "distance_Å": {"r²SCAN": 2.035, "LDA": 1.98, "PBE0": 2.054, "ωB97M-V": 2.067, "Hartree–Fock": 2.125, "MP2": 2.049, "CCSD(T)": 2.055, "ZBL": 2.245, "Kr–C": 1.98, "Molière": 2.005}, "formulas'_errors_in_%_of_r²SCAN's_distance": {"ZBL": 10.3, "Kr–C": -2.7, "Molière": -1.5}, "of_the_methods_but_Hartree–Fock": {"spread_in_%_of_r²SCAN's_distance": 4.3, "against_ZBL": "all stop the atoms closer together"}}, {"energy_eV": 10, "distance_Å": {"r²SCAN": 1.699, "LDA": 1.67, "PBE0": 1.709, "ωB97M-V": 1.718, "Hartree–Fock": 1.758, "MP2": 1.701, "CCSD(T)": 1.716, "ZBL": 1.813, "Kr–C": 1.661, "Molière": 1.705}, "formulas'_errors_in_%_of_r²SCAN's_distance": {"ZBL": 6.7, "Kr–C": -2.2, "Molière": 0.4}, "of_the_methods_but_Hartree–Fock": {"spread_in_%_of_r²SCAN's_distance": 2.8, "against_ZBL": "all stop the atoms closer together"}}, {"energy_eV": 30, "distance_Å": {"r²SCAN": 1.396, "LDA": 1.38, "PBE0": 1.402, "ωB97M-V": 1.408, "Hartree–Fock": 1.439, "MP2": 1.392, "CCSD(T)": 1.407, "ZBL": 1.464, "Kr–C": 1.38, "Molière": 1.438}, "formulas'_errors_in_%_of_r²SCAN's_distance": {"ZBL": 4.9, "Kr–C": -1.1, "Molière": 3.1}, "of_the_methods_but_Hartree–Fock": {"spread_in_%_of_r²SCAN's_distance": 2.0, "against_ZBL": "all stop the atoms closer together"}}, {"energy_eV": 100, "distance_Å": {"r²SCAN": 1.078, "LDA": 1.072, "PBE0": 1.081, "ωB97M-V": 1.083, "Hartree–Fock": 1.094, "MP2": 1.075, "CCSD(T)": 1.082, "ZBL": 1.132, "Kr–C": 1.086, "Molière": 1.155}, "formulas'_errors_in_%_of_r²SCAN's_distance": {"ZBL": 5.0, "Kr–C": 0.7, "Molière": 7.1}, "of_the_methods_but_Hartree–Fock": {"spread_in_%_of_r²SCAN's_distance": 1.1, "against_ZBL": "all stop the atoms closer together"}}, {"energy_eV": 300, "distance_Å": {"r²SCAN": 0.827, "LDA": 0.824, "PBE0": 0.827, "ωB97M-V": 0.828, "Hartree–Fock": 0.831, "MP2": 0.825, "CCSD(T)": 0.828, "ZBL": 0.868, "Kr–C": 0.84, "Molière": 0.909}, "formulas'_errors_in_%_of_r²SCAN's_distance": {"ZBL": 5.0, "Kr–C": 1.6, "Molière": 9.9}, "of_the_methods_but_Hartree–Fock": {"spread_in_%_of_r²SCAN's_distance": 0.5, "against_ZBL": "all stop the atoms closer together"}}, {"energy_eV": 1000, "distance_Å": {"r²SCAN": 0.589, "LDA": 0.588, "PBE0": 0.589, "ωB97M-V": 0.589, "Hartree–Fock": 0.589, "MP2": 0.588, "CCSD(T)": 0.589, "ZBL": 0.621, "Kr–C": 0.603, "Molière": 0.657}, "formulas'_errors_in_%_of_r²SCAN's_distance": {"ZBL": 5.5, "Kr–C": 2.5, "Molière": 11.5}, "of_the_methods_but_Hartree–Fock": {"spread_in_%_of_r²SCAN's_distance": 0.2, "against_ZBL": "all stop the atoms closer together"}}, {"energy_eV": 3000, "distance_Å": {"r²SCAN": 0.4189, "LDA": 0.4185, "PBE0": 0.4189, "ωB97M-V": 0.419, "Hartree–Fock": 0.419, "ZBL": 0.4349, "Kr–C": 0.4245, "Molière": 0.4519}, "formulas'_errors_in_%_of_r²SCAN's_distance": {"ZBL": 3.8, "Kr–C": 1.3, "Molière": 7.9}, "of_the_methods_but_Hartree–Fock": {"spread_in_%_of_r²SCAN's_distance": 0.1, "against_ZBL": "all stop the atoms closer together"}}]}, "momentum_transfer_cross_section": {"about": "The classical scattering integral of 1 − cos θ over the impact area, at that energy in the centre-of-mass frame, by our own quadrature. A calculated curve counts only where it's positive, so the pair's attraction is left out. The nuclear stopping is the energy that the moving atom loses to one at rest, integrated over the impact area, and so is that area times half its loss in a head-on collision. It's for the elements' mean masses, and leaves out electronic stopping.", "values": [{"energy_eV": 100, "area_Å²": {"r²SCAN": 4.29, "LDA": 4.24, "PBE0": 4.32, "ωB97M-V": 4.35, "Hartree–Fock": 4.48, "MP2": 4.26, "CCSD(T)": 4.34, "ZBL": 4.7, "Kr–C": 4.3, "Molière": 4.79}, "formulas'_errors_in_%_of_r²SCAN's_area": {"ZBL": 9.5, "Kr–C": 0.1, "Molière": 11.6}, "nuclear_stopping": {"Ar on Lu": {"energy_in_the_laboratory_eV": 123, "eV_Å²": {"r²SCAN": 160.0, "ZBL": 175.0}}, "Lu on Ar": {"energy_in_the_laboratory_eV": 538, "eV_Å²": {"r²SCAN": 699.0, "ZBL": 765.0}}}}, {"energy_eV": 300, "area_Å²": {"r²SCAN": 2.58, "LDA": 2.56, "PBE0": 2.58, "ωB97M-V": 2.59, "Hartree–Fock": 2.62, "MP2": 2.56, "CCSD(T)": 2.58, "ZBL": 2.84, "Kr–C": 2.65, "Molière": 3.06}, "formulas'_errors_in_%_of_r²SCAN's_area": {"ZBL": 10.2, "Kr–C": 2.9, "Molière": 19.0}, "nuclear_stopping": {"Ar on Lu": {"energy_in_the_laboratory_eV": 368, "eV_Å²": {"r²SCAN": 287.0, "ZBL": 317.0}}, "Lu on Ar": {"energy_in_the_laboratory_eV": 1614, "eV_Å²": {"r²SCAN": 1260.0, "ZBL": 1390.0}}}}, {"energy_eV": 1000, "area_Å²": {"r²SCAN": 1.36, "LDA": 1.35, "PBE0": 1.36, "ωB97M-V": 1.36, "Hartree–Fock": 1.36, "MP2": 1.36, "CCSD(T)": 1.36, "ZBL": 1.51, "Kr–C": 1.42, "Molière": 1.69}, "formulas'_errors_in_%_of_r²SCAN's_area": {"ZBL": 10.9, "Kr–C": 4.5, "Molière": 24.0}, "nuclear_stopping": {"Ar on Lu": {"energy_in_the_laboratory_eV": 1228, "eV_Å²": {"r²SCAN": 506.0, "ZBL": 561.0}}, "Lu on Ar": {"energy_in_the_laboratory_eV": 5380, "eV_Å²": {"r²SCAN": 2210.0, "ZBL": 2460.0}}}}, {"energy_eV": 3000, "area_Å²": {"r²SCAN": 0.706, "LDA": 0.704, "PBE0": 0.706, "ωB97M-V": 0.706, "Hartree–Fock": 0.706, "ZBL": 0.773, "Kr–C": 0.735, "Molière": 0.856}, "formulas'_errors_in_%_of_r²SCAN's_area": {"ZBL": 9.5, "Kr–C": 4.0, "Molière": 21.2}, "nuclear_stopping": {"Ar on Lu": {"energy_in_the_laboratory_eV": 3685, "eV_Å²": {"r²SCAN": 788.0, "ZBL": 863.0}}, "Lu on Ar": {"energy_in_the_laboratory_eV": 16140, "eV_Å²": {"r²SCAN": 3450.0, "ZBL": 3780.0}}}}]}, "electronic_states": {"about": "In r²SCAN. The screening is the energy as a share of the bare nuclei's repulsion. The spin is the excess of electrons with one spin over those with the other, or 2S. Where S² is well over S(S + 1), the determinant mixes several spin states, and its spin needn't be the true ground state's. Other methods' spins are given where their lowest configuration's differs. A dipole is positive if the second atom's end is. The next configuration's energy is over the lowest's, and is given only where one that was run lies within 1 eV. It has to differ in its numbers of σ, π, δ or φ electrons, or of doubly filled orbitals.", "values": [{"distance_Å": 0.3, "screening": 0.121, "electrons": "33 σ, 36 π, 16 δ, 4 φ", "spin": 1, "S²": 0.75, "highest_filled_level_eV": -3.46, "dipole_D": -0.55, "starts_tried": 5}, {"distance_Å": 0.35, "screening": 0.0945, "electrons": "33 σ, 36 π, 16 δ, 4 φ", "spin": 1, "S²": 0.76, "highest_filled_level_eV": -2.67, "dipole_D": -2.81, "next_configuration_eV": 0.03, "starts_tried": 10}, {"distance_Å": 0.4, "screening": 0.0747, "electrons": "33 σ, 36 π, 16 δ, 4 φ", "spin": 1, "S²": 0.75, "highest_filled_level_eV": -2.83, "dipole_D": -4.7, "next_configuration_eV": 0.97, "starts_tried": 9}, {"distance_Å": 0.45, "screening": 0.059, "electrons": "33 σ, 36 π, 16 δ, 4 φ", "spin": 1, "S²": 0.75, "highest_filled_level_eV": -3.22, "dipole_D": -2.74, "starts_tried": 6}, {"distance_Å": 0.5, "screening": 0.0468, "electrons": "33 σ, 36 π, 16 δ, 4 φ", "spin": 1, "S²": 0.75, "highest_filled_level_eV": -3.17, "dipole_D": -2.4, "starts_tried": 6}, {"distance_Å": 0.6, "screening": 0.0306, "electrons": "33 σ, 36 π, 16 δ, 4 φ", "spin": 1, "S²": 0.75, "highest_filled_level_eV": -3.21, "dipole_D": -2.01, "starts_tried": 6}, {"distance_Å": 0.7, "screening": 0.021, "electrons": "33 σ, 36 π, 16 δ, 4 φ", "spin": 1, "S²": 0.75, "highest_filled_level_eV": -3.4, "dipole_D": -1.4, "starts_tried": 9}, {"distance_Å": 0.8, "screening": 0.0148, "electrons": "33 σ, 36 π, 16 δ, 4 φ", "spin": 1, "S²": 0.75, "highest_filled_level_eV": -3.69, "dipole_D": -0.51, "starts_tried": 15}, {"distance_Å": 0.9, "screening": 0.0104, "electrons": "33 σ, 36 π, 16 δ, 4 φ", "spin": 1, "S²": 0.75, "highest_filled_level_eV": -3.15, "dipole_D": 0.37, "spin_in_other_methods": {"Hartree–Fock": 3}, "next_configuration_eV": 0.06, "starts_tried": 21}, {"distance_Å": 1.0, "screening": 0.00749, "electrons": "34 σ, 36 π, 15 δ, 4 φ", "spin": 1, "S²": 0.8, "highest_filled_level_eV": -3.43, "dipole_D": 0.15, "spin_in_other_methods": {"Hartree–Fock": 5}, "next_configuration_eV": 0.42, "starts_tried": 20}, {"distance_Å": 1.1, "screening": 0.00548, "electrons": "35 σ, 36 π, 14 δ, 4 φ", "spin": 3, "S²": 3.77, "highest_filled_level_eV": -3.82, "dipole_D": -1.06, "spin_in_other_methods": {"Hartree–Fock": 5}, "next_configuration_eV": 0.59, "starts_tried": 24}, {"distance_Å": 1.2, "screening": 0.00405, "electrons": "36 σ, 36 π, 13 δ, 4 φ", "spin": 1, "S²": 0.75, "highest_filled_level_eV": -3.56, "dipole_D": -0.26, "next_configuration_eV": 0.46, "starts_tried": 16}, {"distance_Å": 1.3, "screening": 0.00301, "electrons": "36 σ, 36 π, 13 δ, 4 φ", "spin": 1, "S²": 0.76, "highest_filled_level_eV": -2.91, "dipole_D": 0.12, "next_configuration_eV": 0.79, "starts_tried": 14}, {"distance_Å": 1.4, "screening": 0.00225, "electrons": "36 σ, 36 π, 13 δ, 4 φ", "spin": 1, "S²": 0.76, "highest_filled_level_eV": -2.56, "dipole_D": 0.1, "next_configuration_eV": 0.55, "starts_tried": 14}, {"distance_Å": 1.5, "screening": 0.00168, "electrons": "36 σ, 36 π, 13 δ, 4 φ", "spin": 1, "S²": 0.76, "highest_filled_level_eV": -2.38, "dipole_D": -0.2, "next_configuration_eV": 0.38, "starts_tried": 17}, {"distance_Å": 1.6, "screening": 0.00125, "electrons": "36 σ, 36 π, 13 δ, 4 φ", "spin": 1, "S²": 0.77, "highest_filled_level_eV": -2.3, "dipole_D": -0.68, "next_configuration_eV": 0.28, "starts_tried": 20}, {"distance_Å": 1.8, "screening": 0.000679, "electrons": "36 σ, 36 π, 13 δ, 4 φ", "spin": 1, "S²": 0.79, "highest_filled_level_eV": -2.27, "dipole_D": -1.85, "next_configuration_eV": 0.18, "starts_tried": 23}, {"distance_Å": 2.0, "screening": 0.000368, "electrons": "36 σ, 36 π, 13 δ, 4 φ", "spin": 1, "S²": 0.81, "highest_filled_level_eV": -2.3, "dipole_D": -2.82, "next_configuration_eV": 0.12, "starts_tried": 24}, {"distance_Å": 2.2, "screening": 0.000205, "electrons": "36 σ, 36 π, 13 δ, 4 φ", "spin": 1, "S²": 0.84, "highest_filled_level_eV": -2.34, "dipole_D": -3.38, "next_configuration_eV": 0.06, "starts_tried": 23}, {"distance_Å": 2.4, "screening": 0.000122, "electrons": "36 σ, 36 π, 13 δ, 4 φ", "spin": 1, "S²": 0.85, "highest_filled_level_eV": -2.37, "dipole_D": -3.5, "next_configuration_eV": 0.0, "starts_tried": 20}, {"distance_Å": 2.6, "screening": 7.38e-05, "electrons": "36 σ, 37 π, 12 δ, 4 φ", "spin": 1, "S²": 0.91, "highest_filled_level_eV": -2.37, "dipole_D": -2.41, "next_configuration_eV": 0.04, "starts_tried": 19}, {"distance_Å": 2.8, "screening": 4.61e-05, "electrons": "36 σ, 37 π, 12 δ, 4 φ", "spin": 1, "S²": 0.9, "highest_filled_level_eV": -2.44, "dipole_D": -1.94, "next_configuration_eV": 0.06, "starts_tried": 19}, {"distance_Å": 3.0, "screening": 2.93e-05, "electrons": "36 σ, 37 π, 12 δ, 4 φ", "spin": 1, "S²": 0.9, "highest_filled_level_eV": -2.49, "dipole_D": -1.51, "next_configuration_eV": 0.07, "starts_tried": 20}, {"distance_Å": 3.25, "screening": 1.62e-05, "electrons": "36 σ, 37 π, 12 δ, 4 φ", "spin": 1, "S²": 0.89, "highest_filled_level_eV": -2.53, "dipole_D": -1.04, "next_configuration_eV": 0.06, "starts_tried": 19}, {"distance_Å": 3.5, "screening": 8.19e-06, "electrons": "36 σ, 37 π, 12 δ, 4 φ", "spin": 1, "S²": 0.89, "highest_filled_level_eV": -2.56, "dipole_D": -0.69, "next_configuration_eV": 0.05, "starts_tried": 19}]}, "convergence_with_the_basis": [{"distance_Å": 0.4, "r²SCAN_eV": {"double_zeta": 3470.8, "triple_zeta": 3434.5, "quadruple_zeta": 3429.7}, "triple_over_quadruple_in_%": 0.1}, {"distance_Å": 0.8, "r²SCAN_eV": {"double_zeta": 347.4, "triple_zeta": 340.3, "quadruple_zeta": 339.3}, "triple_over_quadruple_in_%": 0.3}, {"distance_Å": 1.4, "r²SCAN_eV": {"double_zeta": 30.06, "triple_zeta": 29.53, "quadruple_zeta": 29.38}, "triple_over_quadruple_in_%": 0.5}, {"distance_Å": 2.0, "r²SCAN_eV": {"double_zeta": 3.464, "triple_zeta": 3.386, "quadruple_zeta": 3.372}, "triple_over_quadruple_in_%": 0.4}], "against_VASP": {"about": "How close VASP's PAW files can come. These are other runs than those above: r²SCAN without spin and with Fermi smearing of 0.3 eV, for the pair and its atoms, so that both codes treat spin and occupations alike. The values are free energies. VASP had its PBE-made files, a cubic box of 11 Å and the stated cutoff. Its error is against PySCF with all electrons, and includes those of its frozen cores, its overlapping spheres, its cutoff and its box, and that of PySCF's basis. The box's reached 3.5% in tests with Cs, at 3 eV. VASP's error is given as a percentage only where the all-electron repulsion is over 3 eV. A null is a run that didn't converge or finish, as VASP's may not where its spheres overlap far.", "values": [{"distance_Å": 1.0, "all_electrons_eV": 137.9, "VASP_eV": {"Ar and Lu_3 at 400 eV": 101.7, "Ar and Lu at 400 eV": 114.5, "Ar_GW and Lu at 900 eV": 132.2}, "error_in_%": {"Ar and Lu_3 at 400 eV": -26.2, "Ar and Lu at 400 eV": -17.0, "Ar_GW and Lu at 900 eV": -4.1}}, {"distance_Å": 1.1, "all_electrons_eV": 92.13, "VASP_eV": {"Ar and Lu_3 at 400 eV": 79.28, "Ar and Lu at 400 eV": 82.54, "Ar_GW and Lu at 900 eV": 90.39}, "error_in_%": {"Ar and Lu_3 at 400 eV": -13.9, "Ar and Lu at 400 eV": -10.4, "Ar_GW and Lu at 900 eV": -1.9}}, {"distance_Å": 1.2, "all_electrons_eV": 62.21, "VASP_eV": {"Ar and Lu_3 at 400 eV": 60.7, "Ar and Lu at 400 eV": 60.82, "Ar_GW and Lu at 900 eV": 63.75}, "error_in_%": {"Ar and Lu_3 at 400 eV": -2.4, "Ar and Lu at 400 eV": -2.2, "Ar_GW and Lu at 900 eV": 2.5}}, {"distance_Å": 1.3, "all_electrons_eV": 42.62, "VASP_eV": {"Ar and Lu_3 at 400 eV": 45.24, "Ar and Lu at 400 eV": 44.31, "Ar_GW and Lu at 900 eV": 45.43}, "error_in_%": {"Ar and Lu_3 at 400 eV": 6.1, "Ar and Lu at 400 eV": 4.0, "Ar_GW and Lu at 900 eV": 6.6}}, {"distance_Å": 1.4, "all_electrons_eV": 29.53, "VASP_eV": {"Ar and Lu_3 at 400 eV": 32.93, "Ar and Lu at 400 eV": 31.54, "Ar_GW and Lu at 900 eV": 32.17}, "error_in_%": {"Ar and Lu_3 at 400 eV": 11.5, "Ar and Lu at 400 eV": 6.8, "Ar_GW and Lu at 900 eV": 9.0}}, {"distance_Å": 1.5, "all_electrons_eV": 20.54, "VASP_eV": {"Ar and Lu_3 at 400 eV": 23.33, "Ar and Lu at 400 eV": 21.97, "Ar_GW and Lu at 900 eV": 22.47}, "error_in_%": {"Ar and Lu_3 at 400 eV": 13.6, "Ar and Lu at 400 eV": 7.0, "Ar_GW and Lu at 900 eV": 9.4}}, {"distance_Å": 1.6, "all_electrons_eV": 14.27, "VASP_eV": {"Ar and Lu_3 at 400 eV": 16.06, "Ar and Lu at 400 eV": 15.12, "Ar_GW and Lu at 900 eV": 15.47}, "error_in_%": {"Ar and Lu_3 at 400 eV": 12.5, "Ar and Lu at 400 eV": 5.9, "Ar_GW and Lu at 900 eV": 8.4}}, {"distance_Å": 1.8, "all_electrons_eV": 6.852, "VASP_eV": {"Ar and Lu_3 at 400 eV": 7.153, "Ar and Lu at 400 eV": 7.142, "Ar_GW and Lu at 900 eV": 7.206}, "error_in_%": {"Ar and Lu_3 at 400 eV": 4.4, "Ar and Lu at 400 eV": 4.2, "Ar_GW and Lu at 900 eV": 5.2}}, {"distance_Å": 2.0, "all_electrons_eV": 3.298, "VASP_eV": {"Ar and Lu_3 at 400 eV": 3.204, "Ar and Lu at 400 eV": 3.423, "Ar_GW and Lu at 900 eV": 3.415}, "error_in_%": {"Ar and Lu_3 at 400 eV": -2.8, "Ar and Lu at 400 eV": 3.8, "Ar_GW and Lu at 900 eV": 3.6}}, {"distance_Å": 2.2, "all_electrons_eV": 1.633, "VASP_eV": {"Ar and Lu_3 at 400 eV": 1.542, "Ar and Lu at 400 eV": 1.688, "Ar_GW and Lu at 900 eV": 1.677}}]}, "notes_on_the_results": {"doubts": ["At 3, 3.25, 3.5 Å a coupled-cluster amplitude is over 0.25, so one determinant describes the pair poorly, and MP2 and CCSD(T) are less sure there."]}, "run_times": ["a free atom's levels in PySCF, in r²SCAN and then Hartree–Fock, to choose its frozen core, 2 runs (1 atoms): 3 to 18 s each on 16 vCPUs (AMD EPYC).", "all-electron runs of a free atom in PySCF: a search of its configurations in r²SCAN, and then LDA, PBE0, ωB97M-V, Hartree–Fock, MP2 and CCSD(T), 2 runs (1 atoms): 6 to 193 s each on 16 vCPUs (AMD EPYC, Intel Xeon).", "all-electron runs of the pair at each distance in PySCF: a search of its configurations in r²SCAN, and then LDA, PBE0, ωB97M-V, Hartree–Fock, MP2 and CCSD(T) (2 atoms): 10,954 s on 32 vCPUs (AMD EPYC).", "a search of the pair's configurations, in all-electron Hartree–Fock in PySCF (2 atoms): 4,350 s on 16 vCPUs (Intel Xeon).", "all-electron runs of a free atom in PySCF, from each high-spin filling of its s and d orbitals: r²SCAN, LDA, PBE0, ωB97M-V, Hartree–Fock, MP2 and CCSD(T) (1 atoms): 280 s on 16 vCPUs (AMD EPYC).", "all-electron r²SCAN single points without spin in PySCF, of the pair and its atoms (2 atoms): 172 s on 16 vCPUs (AMD EPYC)."]}